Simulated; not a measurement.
{"defect": "In in place of Hf", "place": "0.4 Å into the amorphous HfO₂ from interface 1, amorphous InGa₃Zn₂O₈ under amorphous HfO₂", "stack": "amorphous HfO₂ on amorphous InGa₃Zn₂O₈", "series": ["In on the Hf site of amorphous HfO₂ in a stack of amorphous HfO₂ on amorphous InGa₃Zn₂O₈, by its depth at interface 1, amorphous InGa₃Zn₂O₈ under amorphous HfO₂"], "model": "The clean cell has 260 atoms and is 11.0 × 11.0 Å in the plane. It repeats 14 Å of amorphous InGa₃Zn₂O₈ and 12 Å of amorphous HfO₂, with no vacuum. The periodic stack has 14 Å of amorphous InGa₃Zn₂O₈ and 12 Å of amorphous HfO₂, with two abrupt interfaces and no hydrogen. Both glasses were melted and quenched together, with walls to keep their cations from mixing, on the learned potential NEP89, and then annealed on the learned potential PET-MAD, while a restraint kept the layers from polarising along the normal. This one was chosen from 8 that r²SCAN relaxed, by their energies, gaps, built-in fields and odd coordinations. It was quenched as InGaZnO₄, and Ga then replaced half of the In, evenly in depth and on the sites with fewer neighbours. r²SCAN aged it by keeping whichever of 601 local disturbances lowered it, and relaxed its atoms and its period at a fixed area. The glass rearranged on that replacement, with atoms moving by up to 2.3 Å, so a site may have other neighbours than in the InGaZnO₄ stack. It is one model of many possible local structures.", "method": "Plane-wave PAW DFT in our DFT code, with waves that fade out about a cutoff of 510 eV and end at 561, the one k-point (¼, ¼, ¼) and 0.01 eV of Gaussian smearing. The meta-GGA r²SCAN and the screened hybrid HSE06 each relaxed all the atoms, at a fixed lattice. The learned potential PET-MAD, which knows no charge, relaxed 42 starts near this site and proposed 13 forms. Rough neutral single points, and then the relaxed states' orbitals, suggested which charges could be stable with the Fermi level between about 0.0 and 4.5 eV on HSE06's scale below. No charge past ±4 was tried, nor past ±2 in a cell that differs from the clean one only by an O atom or an added H. r²SCAN relaxed the likeliest forms, and some that were built by rule, with the charge +1, 0 or −1. In each charge that it held, it also relaxed any new form among the lowest two that another learned potential found from those forms and 32 or more distortions. That search had two rounds, whose starts and forms are counted together, repeats included. The second had more and other distortions, and handed up to twice as many forms to r²SCAN. HSE06 relaxed the lowest of them and further starts, with the charge +1, 0 or −1. Each charge's lowest state was then solved again, in every functional, with a free spin and a search for lower electronic states. A charge counts only if it stays at the defect. Its periodic images are removed by this study's own solution of Komsa and Pasquarello's model, with a Gaussian charge and a fitted dipole between layers of calculated permittivity, lined up at the far atoms. As a check, HSE06 relaxed each state again in a cell of twice the area, without that search. A layer's band edges are calculated apart, in the same functional on a k-mesh, and lined up by the potential at its inner atoms. They are the bulk material's, and lack a thin layer's confinement, though a monolayer's are those of the lone sheet. A crystal's have r²SCAN's shift from spin–orbit coupling, which nothing else has, and a glass's lie in the tails of its bands. No energy has vibrations or temperature.", "known_errors": "Against 10 measured levels of dangling bonds at Si and SiC under SiO₂, HSE06 was 0.58 eV off on average (28% of the gap). That failed our check, as it did no better between like cases than predicting no change. On Si its +1/0 levels were on average 0.31 eV too low (28%), and its 0/−1 levels 0.13 eV too high (12%). On SiC those of a C adatom over a second-layer C, which may not be the measured centre, were 2.01 eV too high (62%). Against 46 measured levels of main-group defects in bulk crystals, placed in the middle of such stacks' channels, HSE06 gave a value for 43, and was 0.13 eV off on average (7% of the gap). That missed our marks, but beat predicting no change between like cases. Against 24 measured levels of transition metals placed likewise, HSE06 was 0.18 eV off on average (13% of the gap). That passed our check. Against 9 measured levels in insulators, which are less surely assigned, HSE06 gave a value for 7, and was 0.54 eV off on average (8% of the insulator's calculated gap), mostly too low. That missed our marks, but beat predicting no change between like cases. Against 36 measured valence offsets at insulators, HSE06 was 0.73 eV off on average (36% of their size), mostly too low. That missed our marks, but beat predicting no change between like cases. HSE06's isotropic hyperfine couplings were a median of 22% from 9 measured ones. That missed our marks, but beat predicting no change between like cases. A 4×4 k-mesh moved r²SCAN's formation energies of seven defects by up to 0.03 eV (about 1%) in a stack on Si that is 12 Å wide, and a Si vacancy's by 0.18 eV (about 5%) in one of 11 Å. The search for forms had one round unless the method says two, and it can miss a lower one, above all in a glass. After one round, a harder search put some charge over 0.1 eV lower in r²SCAN in 18 of 70 random defects, by 0.55 eV on average (19% of those formation energies) and up to 1.3. After two, a third round did so in 8 of 50 others, by 0.47 eV on average (23% of those formation energies) and up to 1.0. A state with fewer than two unpaired electrons had our DFT code's light search for lower electronic states, and its standard one lowered none of 180 such states. In 139 defects, VASP's r²SCAN levels on the same structures differed by 0.02 eV on average (0.8% of the first layer's HSE06 gap).", "notes": ["In HSE06's charge +1 the stack's own anions have bonded to each other (O114–O137), which takes two holes. A level that makes such a bond may be the stack's own, and the search reaches it beside only some defects.", "In HSE06's charge +1 the atoms that have moved or rebonded reach nearly or right across the cell, so that form may need its own periodic images. A cell of twice the area gave no check of it.", "The defect may have further levels in its own layer's wider gap, since a charge whose orbital lies in the bands of amorphous InGa₃Zn₂O₈ can't be kept on it here.", "In HSE06 the valence band of amorphous HfO₂ reaches into the gap of amorphous InGa₃Zn₂O₈, to 0.56 eV, so a level or a Fermi level under that lies in that band."], "conventions": "Edges, levels and orbitals count from each functional's own valence edge of amorphous InGa₃Zn₂O₈, where that layer comes nearest to the defect. A formation energy has the Fermi level there, and exchanges atoms with tetragonal In and hcp Hf. A solid element has its r²SCAN structure, a dense k-mesh, and no spin unless it's Cr, Mn, Fe, Co or Ni. A hybrid's energy for a metal is a doubtful zero, as the program often warned there of an unstable state, and its search lowered Co and Ni by 0.1 to 0.3 eV an atom. Atoms keep their numbers in the clean stack. The near atoms' places count from the defect's centre, with z across the layers. Each is at its periodic image nearest that, so a bond may cross the cell's edge. An IAO charge is an atom's charge in our DFT code's intrinsic atomic orbitals. A distortion includes any shift of whole layers against each other, which so small a cell can exaggerate.", "the_site_in_the_clean_stack_in_HSE06": {"atoms": [{"atom": "Hf161", "bonds_angstrom": ["O 1.984", "O 2.109", "O 2.114", "O 2.173", "O 2.204", "O 2.266"], "iao_charge": 1.66}]}, "band_edges_eV": {"HSE06": {"amorphous InGa₃Zn₂O₈": {"valence": 0.0, "conduction": 2.86}, "amorphous HfO₂": {"valence": 0.56, "conduction": 6.11}}, "HISS": {"amorphous InGa₃Zn₂O₈": {"valence": 0.0, "conduction": 3.81}, "amorphous HfO₂": {"valence": 0.59, "conduction": 6.95}}, "TASK": {"amorphous InGa₃Zn₂O₈": {"valence": 0.0, "conduction": 2.71}, "amorphous HfO₂": {"valence": 0.42, "conduction": 5.74}}, "r²SCAN": {"amorphous InGa₃Zn₂O₈": {"valence": 0.0, "conduction": 1.71}, "amorphous HfO₂": {"valence": 0.45, "conduction": 4.89}}}, "lowest held charges as the Fermi level rises through the gap of amorphous InGa₃Zn₂O₈": {"HSE06": ["+1", "−1"], "HISS": ["+1", "−1"], "TASK": ["+1", "−1"], "r²SCAN": ["+1", "−1"]}, "charge_transition_levels": [{"charges": "+1/0", "eV": {"HSE06": 2.27, "HISS": 2.69, "TASK": 1.12}, "against amorphous InGa₃Zn₂O₈": {"in the gap": ["HSE06", "HISS", "TASK"]}, "in_HSE06": {"both_charges_can_be_the_lowest": false, "mass_weighted_distortion_angstrom_root_u": 32.3, "note": "The two charges differ in their bonds, so the distortion and any relaxation energy include that rebonding, which may have a barrier.", "from the edges of amorphous InGa₃Zn₂O₈, eV": {"over_valence": 2.27, "under_conduction": 0.59}, "from the edges of amorphous HfO₂, eV": {"over_valence": 1.71, "under_conduction": 3.85}}}, {"charges": "+1/−1", "eV": {"HSE06": 1.79, "HISS": 2.29, "TASK": 0.76, "r²SCAN": 0.85}, "against amorphous InGa₃Zn₂O₈": {"in the gap": ["HSE06", "HISS", "TASK", "r²SCAN"]}, "in_HSE06": {"both_charges_can_be_the_lowest": true, "mass_weighted_distortion_angstrom_root_u": 31.9, "note": "The two charges differ in their bonds, so the distortion and any relaxation energy include that rebonding, which may have a barrier.", "from the edges of amorphous InGa₃Zn₂O₈, eV": {"over_valence": 1.79, "under_conduction": 1.07}, "from the edges of amorphous HfO₂, eV": {"over_valence": 1.24, "under_conduction": 4.32}}}, {"charges": "0/−1", "eV": {"HSE06": 1.32, "HISS": 1.89, "TASK": 0.4}, "against amorphous InGa₃Zn₂O₈": {"in the gap": ["HSE06", "HISS", "TASK"]}, "in_HSE06": {"both_charges_can_be_the_lowest": false, "mass_weighted_distortion_angstrom_root_u": 3.9, "from the edges of amorphous InGa₃Zn₂O₈, eV": {"over_valence": 1.32, "under_conduction": 1.54}, "from the edges of amorphous HfO₂, eV": {"over_valence": 0.76, "under_conduction": 4.79}, "at the fixed atoms of charge 0": {"vertical_level_eV": 2.7, "relaxation_energy_eV": 1.38}, "eV in a cell of twice the area": 1.35}}], "U = E(q+1) + E(q−1) − 2E(q), in eV, by q": {"0": {"HSE06": -0.94, "HISS": -0.8, "TASK": -0.72}}, "charge_states": [{"charge": "+1", "formation_energy_eV": {"HSE06": 5.47, "HISS": 5.24, "r²SCAN": 6.3}, "in_HSE06": {"net_spin_moment_mu_B": 0, "atoms": [{"atom": "In261", "bonds_angstrom": {"O229": 2.016, "O114": 2.135, "O213": 2.225, "O72": 2.235, "O85": 2.242, "O76": 2.283}, "iao_charge": 1.15}, {"atom": "In23", "bonds_angstrom": {"O259": 2.09, "O90": 2.164, "O113": 2.172, "O196": 2.178, "O212": 2.303, "O91": 2.314}, "iao_charge": 1.21, "iao_charge_in_the_clean_stack": 1.18}, {"atom": "O114", "bonds_angstrom": {"O137": 1.427, "Zn51": 2.0, "In261": 2.135}, "bond_angles_degrees": [106.8, 115.7, 117.7], "iao_charge": -0.56, "iao_charge_in_the_clean_stack": -0.94}, {"atom": "Ga33", "bonds_angstrom": {"O79": 1.821, "O209": 1.863, "O213": 1.878, "O185": 2.127, "O197": 2.187}, "iao_charge": 1.05, "iao_charge_in_the_clean_stack": 1.03}, {"atom": "Zn51", "bonds_angstrom": {"O257": 1.839, "O209": 1.895, "O114": 2.0}, "bond_angles_degrees": [89.8, 122.4, 145.2], "iao_charge": 1.5, "iao_charge_in_the_clean_stack": 1.54}, {"atom": "O196", "bonds_angstrom": {"Ga12": 1.823, "In34": 2.075, "In23": 2.178}, "bond_angles_degrees": [96.4, 124.5, 138.7], "iao_charge": -0.81, "iao_charge_in_the_clean_stack": -0.9}, {"atom": "Zn57", "bonds_angstrom": {"O73": 1.898, "O237": 1.929, "O85": 2.015}, "bond_angles_degrees": [99.7, 110.8, 144.5], "iao_charge": 1.52, "iao_charge_in_the_clean_stack": 1.52}, {"atom": "O193", "bonds_angstrom": {"Hf178": 2.018, "Hf144": 2.072, "Hf179": 2.111}, "bond_angles_degrees": [101.8, 103.0, 128.0], "iao_charge": -0.73, "iao_charge_in_the_clean_stack": -0.83}], "new_bonds_angstrom": {"Ga30–O66": 2.12, "Ga33–O185": 2.13, "Ga33–O197": 2.19, "Zn60–O213": 2.07, "O64–Hf173": 2.47, "O72–In261": 2.23, "O76–In261": 2.28, "O85–In261": 2.24, "O114–O137": 1.43, "O114–In261": 2.14, "O137–Hf174": 2.21, "Hf171–O255": 2.47, "Hf178–O242": 2.13, "O213–In261": 2.22, "O229–In261": 2.02}, "broken_bonds_angstrom": {"In23–O114": 3.72, "Ga33–O114": 3.75, "Zn51–O196": 3.42, "Zn57–O193": 2.95, "Zn60–O109": 2.82, "O89–Hf173": 3.17, "O137–Hf170": 3.23, "Hf172–O242": 3.74}, "largest_move_of_a_host_atom_angstrom": {"within 5 Å": 1.47, "beyond": 0.95}, "included_correction_for_periodic_images_eV": -0.05, "near_atoms_angstrom": {"O114": [0.13, 0.91, -0.47], "In261": [-0.57, -1.11, -0.4], "O137": [0.01, 1.69, 0.71], "O72": [1.43, -1.42, 0.55], "O229": [-1.43, -1.45, 1.39], "O213": [0.65, -1.0, -2.26], "Zn60": [2.36, -1.05, -1.1], "Zn51": [-0.62, 1.72, -2.14], "O210": [-2.6, 1.07, 0.88], "Hf170": [2.28, -0.24, 1.95], "O85": [0.07, -3.2, -0.88], "O76": [-2.44, -1.9, -1.43], "O257": [-1.41, 3.04, -1.13], "Hf174": [-1.83, 2.9, 0.98], "O259": [3.2, 0.62, -1.53], "Hf173": [-2.82, -0.24, 2.29], "Hf178": [1.49, 3.19, 1.34], "O139": [-1.34, 0.28, 3.61], "Zn57": [1.58, -3.72, 0.35], "O209": [-0.02, 1.24, -3.87], "Ga33": [1.12, -0.24, -3.91], "O113": [2.01, 3.57, -0.66], "O73": [0.61, -3.95, 1.96], "In23": [2.92, 2.53, -2.33], "O197": [1.56, -2.36, -4.17], "O79": [2.81, 0.33, -4.28], "O237": [3.12, -4.3, -0.66], "O91": [4.58, 2.9, -0.77], "O196": [1.73, 3.46, -3.91], "O193": [2.7, 4.8, 1.5], "Hf144": [3.73, 4.73, -0.3], "In34": [0.3, 2.91, -5.3], "O185": [0.87, -0.7, -5.97], "O90": [4.8, 2.49, -3.39], "O212": [3.61, 4.72, -2.5], "Ga12": [2.19, 5.18, -3.52], "Hf179": [4.23, 5.15, 2.91]}}, "higher_forms_without_the_electronic_search": {"r²SCAN": [{"eV_higher": 0.46, "net_spin_moment_mu_B": 0, "new_bonds_angstrom": {"Ga30–O66": 2.1, "Ga33–O185": 2.1, "Ga33–O197": 2.1, "Zn51–O104": 2.14, "Zn60–O213": 2.15, "O72–In261": 2.08, "O114–O213": 1.46, "O114–In261": 2.11, "O137–Hf174": 2.16, "O137–In261": 2.07, "Hf171–O255": 2.57, "Hf178–O242": 2.15, "O210–In261": 2.21, "O229–In261": 2.02}, "broken_bonds_angstrom": {"In23–O114": 4.46, "Ga33–O114": 2.87, "Zn51–O196": 3.77, "Zn60–O109": 2.46, "O137–Hf170": 3.02, "Hf172–O242": 3.42}}, {"eV_higher": 1.34, "net_spin_moment_mu_B": 0, "new_bonds_angstrom": {"Ga30–O66": 2.07, "Ga33–O185": 2.06, "Ga33–O197": 2.06, "Zn51–O104": 2.08, "Zn60–O213": 2.22, "O72–In261": 2.1, "O114–O213": 1.46, "O137–In261": 2.12, "Hf178–O242": 2.61, "O210–In261": 2.17, "O213–In261": 2.23, "O229–In261": 2.02}, "broken_bonds_angstrom": {"In23–O114": 3.39, "Ga33–O213": 2.87, "Zn51–O196": 3.68}}]}}, {"charge": "0", "formation_energy_eV": {"HSE06": 7.73, "HISS": 7.93}, "in_HSE06": {"net_spin_moment_mu_B": 1, "atoms": [{"atom": "In261", "bonds_angstrom": {"O72": 2.075, "O210": 2.164, "O229": 2.226, "O137": 2.232, "O213": 2.323, "O114": 2.398}, "iao_charge": 1.24}, {"atom": "O85", "bonds_angstrom": {"Ga21": 1.918, "Zn41": 2.022, "Zn57": 2.13}, "bond_angles_degrees": [98.2, 126.8, 135.0], "iao_charge": -0.65, "iao_charge_in_the_clean_stack": -1.11}], "new_bonds_angstrom": {"O72–In261": 2.08, "O114–In261": 2.4, "O137–In261": 2.23, "O210–In261": 2.16, "O213–In261": 2.32, "O229–In261": 2.23}, "largest_move_of_a_host_atom_angstrom": {"within 5 Å": 0.27, "beyond": 0.16}, "hirshfeld_spins": {"O85": 0.77, "O227": 0.15}, "hyperfine_couplings_MHz": [{"atom": "O85", "isotope": "O-17", "isotropic": -58.9, "principal_values": [-311.5, 67.1, 67.8]}, {"atom": "O227", "isotope": "O-17", "isotropic": -65.3, "principal_values": [-120.0, -38.6, -37.3]}, {"atom": "Zn41", "isotope": "Zn-67", "isotropic": -15.8, "principal_values": [-18.1, -15.9, -13.4]}, {"atom": "Zn57", "isotope": "Zn-67", "isotropic": -9.4, "principal_values": [-10.5, -9.5, -8.1]}], "localised_orbitals": [{"eV": 2.34, "spin": "down", "filling": 0.0, "share_on_the_near_atoms": 0.73, "largest_shares": {"O85": 0.7, "O227": 0.14}}], "included_correction_for_periodic_images_eV": 0.0, "near_atoms_angstrom": {"In261": [0.0, 0.0, 0.0], "O72": [1.57, -1.19, 0.64], "O210": [-1.68, 1.2, 0.65], "O229": [-1.37, -1.26, 1.22], "O137": [1.18, 1.38, 1.3], "O213": [0.42, -1.15, -1.97], "O114": [1.11, 1.33, -1.66], "Hf170": [2.54, 0.02, 2.01], "Ga33": [0.97, 0.18, -3.11], "Zn60": [2.95, -1.38, -0.67], "Hf173": [-2.78, 0.14, 2.04], "O257": [-1.13, 3.28, -1.09], "Zn51": [-0.05, 2.7, -2.48], "Hf174": [-1.66, 3.18, 0.98], "O85": [0.31, -3.72, -0.87], "O139": [-1.44, 0.38, 3.54], "O259": [3.68, 0.41, -1.3], "Ga21": [0.63, -2.91, -2.57], "Zn41": [-1.71, -3.79, -0.95], "Zn57": [1.78, -4.29, 0.57]}}, "change of HSE06's formation energy in a cell of twice the area, eV": 0.02}, {"charge": "−1", "formation_energy_eV": {"HSE06": 9.05, "HISS": 9.81, "r²SCAN": 8.0}, "in_HSE06": {"net_spin_moment_mu_B": 0, "atoms": [{"atom": "In261", "bonds_angstrom": {"O72": 2.069, "O210": 2.185, "O229": 2.222, "O213": 2.254, "O137": 2.296, "O114": 2.422}, "iao_charge": 1.24}], "new_bonds_angstrom": {"O72–In261": 2.07, "O114–In261": 2.42, "O137–In261": 2.3, "O210–In261": 2.18, "O213–In261": 2.25, "O229–In261": 2.22}, "largest_move_of_a_host_atom_angstrom": {"within 5 Å": 0.15, "beyond": 0.08}, "included_correction_for_periodic_images_eV": 0.08, "near_atoms_angstrom": {"In261": [-0.01, -0.05, -0.04], "O72": [1.59, -1.17, 0.65], "O210": [-1.68, 1.19, 0.63], "O229": [-1.37, -1.26, 1.24], "O137": [1.17, 1.4, 1.29], "O213": [0.34, -1.12, -1.99], "O114": [1.12, 1.34, -1.68], "Hf170": [2.54, 0.04, 2.0], "Ga33": [0.96, 0.17, -3.11], "Zn60": [2.97, -1.39, -0.65], "Hf173": [-2.77, 0.14, 2.03], "O85": [0.24, -3.55, -0.77], "O257": [-1.13, 3.29, -1.11], "Zn51": [-0.05, 2.69, -2.5], "Hf174": [-1.65, 3.17, 0.96], "O139": [-1.43, 0.38, 3.54], "O259": [3.68, 0.44, -1.29]}}, "change of HSE06's formation energy in a cell of twice the area, eV": 0.05, "higher_forms_without_the_electronic_search": {"r²SCAN": [{"eV_higher": 0.2, "net_spin_moment_mu_B": 0, "new_bonds_angstrom": {"O72–In261": 2.06, "O76–In261": 2.42, "O89–Hf174": 2.72, "O136–Hf147": 2.62, "O210–In261": 2.29, "O213–In261": 2.15, "O229–In261": 2.12}, "broken_bonds_angstrom": {"Ga2–O91": 2.65, "In23–O196": 2.84, "O109–Hf147": 2.96}}]}}], "to_add_to_HSE06's_formation_energies_eV": {"with Hf from amorphous HfO₂ that is in equilibrium with the element O": -10.39}, "charges_tried_and_not_held": {"r²SCAN": {"0": "a hole lay in the stack's own filled states, wholly or in part"}}, "agreement_of_the_functionals": {"formation_energies_of_one_sign": "3 of 3"}, "run_times": ["r²SCAN relaxation in our DFT code, 6 runs (260 atoms): 155 to 1,012 s each on 16 vCPUs (AMD EPYC, AMD EPYC 9755, Intel Xeon).", "search of the defect's forms with the learned potential PET-MAD, 2 runs (260 atoms): 324 to 388 s each on 16 vCPUs (AMD EPYC).", "r²SCAN single point with a search for lower states in our DFT code (260 atoms): 201 s on 32 vCPUs (AMD EPYC).", "r²SCAN rough single points on the proposed forms in our DFT code, 3 runs (260 atoms): 104 to 273 s each on 16 vCPUs (AMD EPYC, Intel Xeon 6975P-C).", "r²SCAN relaxation in our DFT code, 10 runs (260 atoms): 16 to 30 s each on one H100.", "relaxations with a learned potential, and not DFT, 3 runs (260 atoms): 4 to 14 s each on one shared H100.", "r²SCAN single point with a search for lower states in our DFT code, 2 runs (260 atoms): 20 to 21 s each on one H100.", "HSE06 relaxation in our DFT code (260 atoms): 405 s on 32 vCPUs (AMD EPYC).", "HSE06 single point with a search for lower states in our DFT code (260 atoms): 1,134 s on 32 vCPUs (AMD EPYC).", "HSE06 relaxation in our DFT code, 8 runs (260 to 520 atoms): 24 to 134 s each on one H100.", "HSE06 single point with a search for lower states in our DFT code, 5 runs (260 atoms): 61 to 191 s each on one H100.", "HISS single point with a search for lower states in our DFT code, 3 runs (260 atoms): 79 to 103 s each on one H100.", "HISS single point with a search for lower states in our DFT code (260 atoms): 1,857 s on 32 vCPUs (Intel Xeon).", "TASK single point with a search for lower states in our DFT code, 3 runs (260 atoms): 19 to 20 s each on one H100.", "TASK single point with a search for lower states in our DFT code (260 atoms): 219 s on 32 vCPUs (AMD EPYC).", "HSE06 relaxation in our DFT code (520 atoms): 54 s on one H200."]}